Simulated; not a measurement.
{"step": "NiCp(NO)* → Ni(NO)* + (Cp)*", "covered_by": "C2H5*, 4 in the cell, or 4.3 a nm²", "abbreviations": {"Cp": "cyclopentadienyl, C5H5"}, "face": "NiAl(110)", "about": "Part of a network of reactions for the thermal atomic layer deposition of NiAl on itself. The slab was cut from the crystal at rev-vdW-DF2's lattice (a = 2.881 Å), and is 6.2 Å thick, with its lowest 50% of atoms held and Al and Ni outermost. In rev-vdW-DF2 it had the lowest surface energy of 8 endings of 5 low-index faces that aren't polar, each in its smallest cell, at chemical potentials midway between those of the film's equilibria with its two neighbouring solids. In rev-vdW-DF2's tests of this slab with Cl, CO and an adatom, a finer k-mesh than the energies' moved an energy of adsorption by up to 0.02 eV (1.2%), a wider cell (where the site was the same) by 0.01 eV (1.1%), and more held layers by 0.04 eV (2.9%), where the percentages are of those energies' mean size.", "method": "Plane-wave PAW DFT in our DFT code. rev-vdW-DF2 made the structures and vibrations, from starts that learned potentials proposed, and r²SCAN+rVV10, optB88-vdW and RPBE are single points on those structures. optB88-vdW is close kin to rev-vdW-DF2, so their agreement shows little. RPBE has no dispersion, so it binds large fragments too weakly, to the slab and to each other. A star marks what is adsorbed. Energies are electronic, with no zero-point energy unless they say so. PET-MAD ran with D3 dispersion. The slab is Al32Ni32, with its lowest 32 atoms held, in a cell of 0.94 nm² by 25 Å, with a dipole correction. Its k-mesh is 2×2 shifted for structures and 3×3 for energies, which are extrapolated from a Gaussian smearing of 0.2 eV. Each energy had a search for lower electronic states. rev-vdW-DF2's also tested for a magnet, and the other methods have spin only where it found one. In a bond or a structure the slab's atoms are marked (s) and the layer's (l), and z is from the slab's highest atom under the layer alone. Atoms count as bonded within 1.22 times the sum of their covalent radii plus 0.1 Å, and hollows of different stacking aren't told apart. Wavenumbers are with the slab held still, so by the reduced mass the stretch of a bond to one of its atoms is too low, by up to about half where that atom is much the lighter. The layer is held still too, so the stretch of a heavy atom's bond to one of its light atoms can be several times too low. The layer's copies are spectators, and whatever the equation names is added to them. Every structure has that same count, which stay whole on the slab but are arranged anew, and its energy is taken against the layer alone, as its own search arranged it, which needn't be the lowest way. What is added can squeeze the spectators into the rest of a small cell, which can cost more than on a wide face at this coverage. Only a metal atom that is added, bare or in a complex, may bond to spectators, and not if one of its ligands is their like. Any other bond to one counts as another species, and so as another step. Whether such a layer would form, or last at a process's temperature, isn't tested here. Each reactant and product is at its lowest found, in a cell of its own with the whole layer. But NiCp(NO)* was sought by landing the free molecule, so a lower form may lie behind a barrier. A path may pass through such a form, and the values still count from the given one.", "the_layer_alone_in_rev-vdW-DF2": {"copies_by_their_bonds": {"C to 1 Al": 4}}, "search": "The learned potential PET-MAD began 64 scans, tried tops in 160 further arrangements of the spectators, and refined the lowest. A further search put DFT's top on the clean face among the spectators. DFT tried only the lowest few paths, and a lower one may exist. Moves between sites, of the spectators too, are taken to be faster than the step.", "known_errors": ["Against 15 barriers of small molecules on Ru, Rh, Ir and NiAl, derived from measurements (three are those of functionals that match molecular beams, one of them RPBE), the mean absolute error was 0.41 eV (46% of the mean size) in rev-vdW-DF2, 0.50 (55%) in r²SCAN+rVV10, 0.35 (39%) in optB88-vdW and 0.16 (18%) in RPBE. On average rev-vdW-DF2 put the 7 from the gas 0.56 eV (77%) too low, the 5 splittings on the surface 0.29 eV (31%) too low and the 3 recombinations 0.28 eV (22%) too high. In rev-vdW-DF2, 29 differences between them of over 0.2 eV (0.87 on average) were 58% off, and 86% had the right sign. So rev-vdW-DF2 missed our pass mark (0.2 eV and 25%, with differences under 50% off and 85% right in sign). RPBE met it. Trends between faces are barely tested. No measured case had a halogen, a precursor or a large ligand, or was on Mo or a silicide.", "In all 26 whole reactions that were checked against tabulated enthalpies (of metal halides, carbonyls and RuO₄), all four methods put the way from the gaseous precursor to the film too far uphill, by a mean 1.6 to 1.9 eV a molecule (47% to 57% of the mean size). Their spread doesn't show this error, and how it's shared among the steps is unknown.", "That check is of clean faces. Among spectators only two values were checked, water's binding among O on Ru and CO's barrier to burning among O on Rh (with 0.44 of a layer, against the measured 0.5), and the mean absolute error was 0.18 eV (20% of the mean size) in rev-vdW-DF2, 0.33 (37%) in r²SCAN+rVV10, 0.18 (21%) in optB88-vdW and 0.27 (30%) in RPBE. These are too few for a pass.", "A lower arrangement may exist. A fragment that is no step's reactant has seldom had such a start.", "Of 161 random states and tops on covered faces, a search twice as long from another seed found one lower by over 0.1 eV for 29 (18%), by 1.12 eV at most, and only a higher one for 25. It found one for 1 of the 2 that had none.", "In 14 random cases with no spin in the narrower cells, VASP's r²SCAN+rVV10 gave the saddles' heights over their two ends within 0.008 eV of this program's on average (1.0% of their mean size), and 0.04 eV at worst."], "outcome": "On the lowest proposed path DFT couldn't converge this step's saddle, so the barrier is only an estimate, which may be too high or too low. The top is no stationary point: DFT relaxed it with its reacting coordinates held where PET-MAD's path was highest, and with springs on any other bond within the adsorbate that was about to part. ", "top_above_the_reactants_eV": {"clean": {"rev-vdW-DF2": 1.62, "r²SCAN+rVV10": 1.82, "optB88-vdW": 1.64, "RPBE": 1.98}}, "top_above_the_free_molecule_eV": {"clean": {"rev-vdW-DF2": -0.48, "r²SCAN+rVV10": -0.69, "optB88-vdW": -0.59, "RPBE": 1.4}}, "entrance": "PET-MAD pressed the molecule through the layer onto the slab and lifted it off in several ways, and DFT relaxed only the highest point of the lowest one or two, with the height of its centre held and springs that keep its bonds from stretching far, which can raise it. A point whose layer then moved by over 0.8 Å is passed over, so the easiest way in may be lower. It lay 5.7 Å from the slab, and at -0.23 eV against the free molecule in rev-vdW-DF2. So no clear barrier over the gas was seen, but the potential may hide one further in.", "in_rev-vdW-DF2": {"apart": {"NiCp(NO)*": "Ni to 1 Al and 2 Ni; N to 2 Al and 1 Ni; O to 1 Al"}, "at_the_top": {"bonds_to_the_slab_Å": {"Ni1–Al(s)": [2.34, 2.35], "Ni1–Ni(s)": [2.59, 2.65], "C2–Al(s)": [2.26], "C6–Al(s)": [2.23]}, "own_bonds_Å": {"C2–C4": 1.42, "C4–C6": 1.42, "C6–C8": 1.44, "C2–C10": 1.43, "C8–C10": 1.42, "Ni1–N12": 1.67, "N12–O13": 1.18}, "bader_charge_e": -1.4, "bader_charges_e": {"Ni1": -0.4, "C2": -0.32, "C4": -0.14, "C6": -0.36, "C8": -0.12, "C10": -0.1, "N12": 0.04, "O13": -0.4}, "work_function_eV": {"the_layer_alone": 4.59, "with_it": 4.3}, "wavenumbers_cm-1": "50 64 67 121 127 141 151 158 190 211 216 235 295 551 570 577 656 672 729 769 806 827 848 980 1004 1044 1058 1095 1224 1323 1353 1386 1399 1717 3101 3120 3166 3179 3187", "to_the_nearest_spectators_Å": ["H5–H(l) 2.14", "H7–C(l) 2.27", "H3–C(l) 2.32"]}}, "notes": ["In RPBE the reactant lies above the free molecule at this structure, so barriers and rates from that state mean little there."], "run_times": ["a search for a fragment's layers with the learned potential PET-MAD (148 atoms): 3,799 s on 16 vCPUs (AMD EPYC).", "anneals by molecular dynamics, and relaxations with a learned potential, and not DFT (92 atoms): 138 s on one shared H100.", "relaxations with a learned potential, and not DFT (92 atoms): 2 s on one shared H100.", "rev-vdW-DF2 relaxation of a slab in our DFT code, 5 runs (92 atoms): 99 to 171 s each on 16 vCPUs (AMD EPYC).", "rev-vdW-DF2 single point on a slab in our DFT code, with a search for lower electronic states, 3 runs (92 to 105 atoms): 18 to 199 s each on 16 vCPUs (AMD EPYC).", "a search for a fragment's poses with the learned potential PET-MAD (77 atoms): 997 s on 16 vCPUs (AMD EPYC).", "a search for a step's saddles with the learned potential PET-MAD, 3 runs (77 to 105 atoms): 1,546 to 4,739 s each on 16 vCPUs (AMD EPYC).", "a search for a fragment's poses among spectators with the learned potential PET-MAD (105 atoms): 853 s on 16 vCPUs (AMD EPYC).", "rev-vdW-DF2 search for a saddle and its ends in our DFT code, with the learned potential PET-MAD choosing the steps (105 atoms): 3,480 s on 16 vCPUs (AMD EPYC).", "r²SCAN+rVV10 single point on a slab in our DFT code, with a search for lower electronic states, 2 runs (92 to 105 atoms): 90 to 108 s each on 16 vCPUs (AMD EPYC).", "optB88-vdW single point on a slab in our DFT code, with a search for lower electronic states, 2 runs (92 to 105 atoms): 30 to 52 s each on 16 vCPUs (AMD EPYC).", "RPBE single point on a slab in our DFT code, with a search for lower electronic states, 2 runs (92 to 105 atoms): 21 to 61 s each on 16 vCPUs (AMD EPYC, Intel Xeon).", "rev-vdW-DF2 force constants of an adsorbate by finite differences in our DFT code, 3 runs (105 atoms): 278 to 412 s each on 16 vCPUs (AMD EPYC)."]}